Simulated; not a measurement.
{"formula": "NdNi4B", "space_group": "P6/mmm", "property": "relaxed structure and formation energy", "method": {"name": "r²SCAN", "program": "our DFT code", "known_error": "On compounds of trivalent lanthanides with 4f in the core in our tests, it missed measured volumes by 1.5% and five formation enthalpies by 0.1 eV per atom on average. Its competing phases and elements may have used one too. Put on one zero, their energies agreed within 0.13 meV per atom in nine of ten, but about one magnetic run in fifty ended in another state."}, "notes": ["A learned potential took the relaxation's first steps, and DFT finished it. No distortion of lower symmetry was looked for, except any that an order of spins or orbitals brings, so the crystal may be unstable against one.", "The hull is built from a list of measured and predicted phases of these elements, in the same method. Most of those were relaxed by a learned potential and then loosely by DFT, which in a few left the potential's cell as it was.", "The states at the Fermi level are averaged over about 0.1 eV.", "A label such as Nd1 counts that element's sites, in the structure's order.", "The formation energy is relative to double hcp Nd, ferromagnetic fcc Ni and α-rhombohedral B.", "Nd is calculated as trivalent, with its 4f electrons held in the core, so their moment and levels are left out. Its PAW file is pslibrary's, regenerated with an added f projector that was set by agreement with VASP.", "Holding 4f in the core leaves false steps in formation energy from one lanthanide to the next. The energy above the hull mostly cancels these steps. A frozen 4f shell overstates the lanthanides' contraction. In our r²SCAN tests against measured cells, insulators' volumes were typically 2% too large with Pr or Nd and 1 to 2% too small with Dy to Tm, against 0.5% too large with Y, La or Lu."], "values": {"formation_energy_eV_per_atom": -0.398, "energy_above_hull_meV_per_atom": 0, "band_gap_eV": 0.0, "states_at_fermi_level_per_eV_per_atom": 0.37, "unenhanced_sommerfeld_coefficient_mJ_per_K2_per_mol_of_atoms": 0.88, "density_g_per_cm3": 8.55, "volume_Å3_per_atom": 12.62, "magnetic_order_without_4f_moments": "none", "dimensions_of_bonding": 3, "is_polar": false, "nearest_neighbours_Å": {"Ni–B": 2.04, "Ni–Ni": 2.49, "Nd–Ni": 2.89}, "neighbours": {"Nd1": "18 Ni (6 at 2.90 and 12 at 3.23 Å) and 2 Nd at 3.45 Å", "Nd2": "12 Ni at 2.89 Å, 6 B at 2.90 Å and 2 Nd at 3.45 Å", "Ni1": "9 Ni (6 at 2.49 and 3 at 2.90 Å) and 3 Nd at 2.90 Å", "Ni2": "2 B at 2.04 Å (91° apart), 6 Ni (2 at 2.49 and 4 at 2.52 Å) and 4 Nd (2 at 2.89 and 2 at 3.23 Å) [1 more Ni at 2.86 Å]", "B": "6 Ni at 2.04 Å and 3 Nd at 2.90 Å [BNi₆Nd₃ tricapped trigonal prism]"}, "lowest_mixture_of_other_formulas": [{"formula": "Nd3Ni13B2", "space_group": "P6/mmm", "share_of_atoms": 0.517, "formation_energy_eV_per_atom": -0.342, "structure_is_from": "the Materials Project"}, {"formula": "NdNi3B", "space_group": "Imma", "share_of_atoms": 0.374, "formation_energy_eV_per_atom": -0.429, "structure_is_by_analogy": true}, {"formula": "NdNi12B6", "space_group": "Cmc2_1", "share_of_atoms": 0.109, "formation_energy_eV_per_atom": -0.404, "structure_is_from": "the Materials Project"}], "energy_above_that_mixture_meV_per_atom": -16}, "measured": ["Measured at an unlisted temperature: a = 5.043 Å and c = 6.941 Å (Dopovidi Akademii Nauk Ukrains'koi RSR, Seriya B: Geologichni, Khimichni ta Biologichni Nauki, page 21, 1982; COD 1511256). The relaxed volume is 0.9% smaller. In the measured cell, the relaxed fractional coordinates put every atom within 0.10 Å of its measured place. One Ni atom's 2 nearest B in the measured crystal lie at a mean of 2.11 Å, and in the relaxed one the same atoms lie at a mean of 2.04 Å. Either the calculation or the measurement may be at fault, since published coordinates are often much less sure than the cell.", "Measured: volume 12.74 Å³/atom (diffraction)."], "structure": {"cell": {"a": 5.031, "c": 6.91}, "sites": [["Nd", "1a", 0, 0, 0], ["Nd", "1b", 0, 0, 0.5], ["Ni", "2c", "1/3", "2/3", 0], ["Ni", "6i", 0.5, 0, 0.2934], ["B", "2d", "1/3", "2/3", 0.5]], "relaxed_in": "r²SCAN", "before_relaxation": {"source": "a measured one from the Crystallography Open Database", "space_group": "P6/mmm", "cell": {"a": 5.043, "c": 6.941}, "sites": [["Nd", "1a", 0, 0, 0], ["Nd", "1b", 0, 0, 0.5], ["Ni", "2c", "1/3", "2/3", 0], ["Ni", "6i", 0.5, 0, 0.28], ["B", "2d", "1/3", "2/3", 0.5]]}}, "notes_on_the_results": {"notes": ["Another structure of this formula, a measured one (COD 1511257) in space group Imma, is level with the crystal, and has nearly the same volume.", "The relaxed crystal is itself among the listed phases, one from the Materials Project, and the Materials Project or the COD lists a sample in its space group.", "No lower state came from starting with parallel or opposed spins."]}, "run_times": {"relaxation_and_ground_state": ["Our DFT code, r²SCAN single point, 9 runs (12 atoms): from 9 s (245 k-points, light settings) to 24 s (700 k-points) on 4 vCPUs (AMD EPYC), summing to 2.3 min.", "Our DFT code, r²SCAN single point, 4 runs (24 atoms, spin-polarised, light settings): from 11 s (147 k-points) to 17 s (120 k-points) on 16 vCPUs (AMD EPYC), summing to 61 s.", "Our DFT code, r²SCAN relaxation (12 atoms, 384 k-points, 6 steps): 12 s on 16 vCPUs (AMD EPYC).", "Our DFT code, r²SCAN single point with band energies (12 atoms, 384 k-points, bands at 146 k-points): 14 s on 16 vCPUs (AMD EPYC).", "Together these used 32 vCPU-minutes."]}}